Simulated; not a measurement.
{"formula": "MoAl5", "space_group": "P6_322", "property": "lattice thermal conductivity", "of": {"temperature_K": 300}, "method": {"name": "the phonons' Boltzmann equation with three-phonon, four-phonon and isotope scattering but none by electrons, and wave-like tunnelling between branches, on forces from r²SCAN", "program": "The DFT code, phono3py 4.13 and FourPhonon 1.3, with our own scripts for the force constants", "known_error": "In our test on six metals, against the lattice's part in published calculations that have the electrons' scattering, three came within 15% and three were about 2 to 4 times too high, and four carbides and nitrides that we checked for their high values were 4 to 9 times too high."}, "notes": ["The conductivity is a mean over directions, for the perfect lattice as it is at 0 K, whether or not that survives to this temperature.", "The force constants were fitted to the forces in 90 randomly displaced supercells, without the long-range forces of Born charges, which need a gap.", "In r²SCAN the crystal has no gap, or one of under 0.1 eV. Heat that electrons carry, which is most of a good metal's, is left out, and so is their scattering of phonons. In our test, InAs, InSb and black phosphorus, whose calculated gaps are under 0.1 eV, came within 13% of their measured conductivities. Cu, TiC and θ-TaN came within 15% of the lattice's part in published calculations that have that scattering, but W was 4 times as high. Al was about 2 to 3.5 times as high as published even without it.", "The strongest bonds set the cubic forces' share, which says little of a loosely held atom.", "The carriers' medians are weighted by the heat that each mode carries, and that of the free path needn't be the product of the other two. These medians follow whichever modes still carry the heat, so more scattering can raise them.", "Branches are counted from the lowest at each wavevector.", "The phonons' mesh has 847 wavevectors, and a listed mode's share of the heat is that of all its equivalent wavevectors together. The modes nearest Γ also stand for the longer waves that the mesh misses, so their shares, and those of the lowest frequencies, depend on the mesh.", "Tunnelling between branches is in the conductivity, and is left out of the shares of the heat and of the medians. Tunnelling isn't calculated again for any figure in grains, with one isotope or without four-phonon scattering.", "The grains' walls are taken to scatter every phonon.", "The heat capacity and the diffusivity too are the vibrations' alone.", "The supercells' electrons are smeared by 0.2 eV, which weakens any anomaly that comes from the Fermi surface.", "Wavevectors q are in the reciprocal axes of the conventional cell."], "structure": {"cell": {"a": 4.873, "c": 8.83}, "sites": [["Mo", "2c", "1/3", "2/3", 0.25], ["Al", "2b", 0, 0, 0.25], ["Al", "2d", "1/3", "2/3", 0.75], ["Al", "6g", 0.6629, 0, 0]], "relaxed_in": "r²SCAN", "starting_structure": "a measured one from the Crystallography Open Database"}, "values": {"conductivity_W_per_m_K": 12, "conductivity_by_axis_W_per_m_K": {"a": 11, "b": 11, "c": 14}, "isotopically_pure_conductivity_W_per_m_K": 12, "conductivity_in_100_nm_grains_W_per_m_K": 8.3, "lattice_thermal_diffusivity_mm2_per_s": 5.1, "isochoric_heat_capacity_MJ_per_m3_K": 2.39, "heat_carriers": {"median_free_path_nm": 32, "median_speed_km_per_s": 4.2, "median_lifetime_ps": 7.2, "percent_of_heat_capacity_that_carries_half_the_heat": 1.6}, "frequency_below_which_heat_is_carried_cm-1": {"50%": 113, "90%": 286}, "percent_of_heat_by_frequency_cm-1": {"0 to 50": 14, "50 to 100": 27, "100 to 150": 27, "150 to 200": 10, "200 to 250": 5, "250 to 300": 10, "300 to 350": 5, "over 350": 1}, "percent_of_heat_by_branch": {"1": 19, "2": 20, "3": 27, "4": 4, "5": 6, "6": 1, "7 to 36": 24}, "modes_that_carry_the_most_heat": [{"branch": 3, "at": "q = (1/11, 0, 1/7)", "equivalent_wavevectors": 12, "frequency_cm-1": 72, "speed_km_per_s": 7.7, "lifetime_ps": 22, "percent_of_heat": 5.6}, {"branch": 3, "at": "q = (1/11, 0, 0)", "equivalent_wavevectors": 6, "frequency_cm-1": 55, "speed_km_per_s": 7.5, "lifetime_ps": 26, "percent_of_heat": 3.9}, {"branch": 2, "at": "q = (1/11, 0, 0)", "equivalent_wavevectors": 6, "frequency_cm-1": 36, "speed_km_per_s": 4.9, "lifetime_ps": 41, "percent_of_heat": 2.7}, {"branch": 1, "at": "q = (1/11, 0, 1/7)", "equivalent_wavevectors": 12, "frequency_cm-1": 43, "speed_km_per_s": 4.7, "lifetime_ps": 24, "percent_of_heat": 2.4}, {"branch": 2, "at": "q = (1/11, 0, 1/7)", "equivalent_wavevectors": 12, "frequency_cm-1": 44, "speed_km_per_s": 4.8, "lifetime_ps": 23, "percent_of_heat": 2.3}, {"branch": 3, "at": "q = (1/11, 0, 2/7)", "equivalent_wavevectors": 12, "frequency_cm-1": 104, "speed_km_per_s": 7.4, "lifetime_ps": 12, "percent_of_heat": 2.2}, {"branch": 3, "at": "q = (0, 0, 1/7)", "equivalent_wavevectors": 2, "frequency_cm-1": 45, "speed_km_per_s": 8.2, "lifetime_ps": 46, "percent_of_heat": 2.1}, {"branch": 3, "at": "q = (1/11, 1/11, 1/7)", "equivalent_wavevectors": 12, "frequency_cm-1": 103, "speed_km_per_s": 6.9, "lifetime_ps": 12, "percent_of_heat": 2.0}], "heat_capacity_weighted_anharmonic_linewidth_percent_of_frequency": 0.76, "cubic_forces_at_classical_thermal_displacements_percent_of_harmonic": 14, "four_phonon_percent_of_heat_carrying_phonons_scattering": 5, "tunnelling_percent_of_conductivity": 3}, "ground_state": {"method": "r²SCAN", "program": "dft", "energy_above_hull_meV_per_atom": 0, "magnetic_order": "none"}, "notes_on_the_results": {"notes": ["The conductivity would be 6% higher without four-phonon scattering, and 1% lower in the relaxation-time approximation.", "Our own correction for the longest sound waves, which phono3py's mesh samples poorly, gives 10% of the conductivity.", "A separate calculation of its harmonic spectrum, by frozen waves, found no imaginary mode at its own wavevectors."]}, "run_times": {"this_property": ["Drawing of randomly displaced supercells: 2 s on 4 vCPUs (Intel Xeon).", "r²SCAN single point, 94 runs: from 5 s (36 atoms, 3×3×3 k-mesh) to 54 s (60 atoms, 30 k-points) on 16 vCPUs (AMD EPYC), summing to 22 min.", "phono3py and FourPhonon, phonon Boltzmann transport with three-phonon scattering and randomly sampled four-phonon processes, after a fit of force constants to given forces (12 atoms, 847 three-phonon q-points): 2.2 min on 16 vCPUs (AMD EPYC).", "Together these used 6.4 vCPU-hours."]}}